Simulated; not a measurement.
{"formula": "Ag4SnBr6", "space_group": "Cm", "property": "electric field gradients and quadrupole couplings", "method": {"name": "r²SCAN+rVV10", "program": "dft", "known_error": "In our tests on 74 crystals, 83 quadrupole couplings of various elements lay typically 10% from the measured ones, and within 25% four times in five, though small ones can be far off."}, "notes": ["The gradients are for atoms at rest. Vzz is the tensor's principal value of largest size. A coupling is the size of eQVzz/h, for the isotope's tabulated quadrupole moment Q (Stone, IAEA, INDC(NDS)-0833, 2021). A site's number counts its element's sites in the structure's order.", "Spin–orbit coupling is left out, which can move the gradients at and beside Sn. In our tests it moved some heavy elements' by next to nothing, and Bi's in Bi₂Se₃ by over half.", "The remaining notes are on the crystal's structure and ground state.", "The crystal's structure is within 0.1 Å of space group Amm2.", "r²SCAN+rVV10 puts Cu's and Ag's filled d levels too high, so such a compound's gap is typically 1 to 2 eV too narrow, and can close."], "caution": "Some of these results are doubtful; see the notes after them.", "values": {"sites": {"Ag1": {"Vzz_1e21_V_per_m2": -1.88, "asymmetry": 0.96}, "Ag2": {"Vzz_1e21_V_per_m2": 1.75, "asymmetry": 0.73}, "Sn": {"Vzz_1e21_V_per_m2": 5.39, "asymmetry": 0.25}, "Br1": {"Vzz_1e21_V_per_m2": -25.0, "asymmetry": 0.7, "Vzz_axis": "along a", "isotope": "79Br", "quadrupole_coupling_size_MHz": 187, "highest_NQR_line_MHz": 101}, "Br2": {"Vzz_1e21_V_per_m2": -26.7, "asymmetry": 0.48, "Vzz_axis": "along c", "isotope": "79Br", "quadrupole_coupling_size_MHz": 200, "highest_NQR_line_MHz": 104}, "Br3": {"Vzz_1e21_V_per_m2": 5.81, "asymmetry": 0.19, "Vzz_axis": "along its bonds to Ag and Sn", "isotope": "79Br", "quadrupole_coupling_size_MHz": 43.4, "highest_NQR_line_MHz": 21.8}, "Br4": {"Vzz_1e21_V_per_m2": -8.91, "asymmetry": 0.46, "Vzz_axis": "along b (towards a neighbouring Ag)", "isotope": "79Br", "quadrupole_coupling_size_MHz": 66.5, "highest_NQR_line_MHz": 34.4}}}, "structure": {"cell": {"a": 5.809, "b": 17.326, "c": 5.759, "beta": 90.19}, "sites": [["Ag", "4b", 0, 0.1625, 0], ["Ag", "4b", 0.0005, 0.3299, 0.4999], ["Sn", "2a", 0.4784, 0, 0.9955], ["Br", "2a", 0.4916, 0, 0.4878], ["Br", "2a", 0.9594, 0, 0.9958], ["Br", "4b", 0.4961, 0.1718, 0.999], ["Br", "4b", 0.4986, 0.3321, 0.4992]], "relaxed_in": "r²SCAN+rVV10", "starting_structure": "a calculated one from the Alexandria database"}, "ground_state": {"method": "r²SCAN+rVV10", "program": "dft", "energy_above_hull_meV_per_atom": 35, "magnetic_order": "none"}, "notes_on_the_results": {"notes": ["By Löwdin's projections, Br1's p orbital along the axis of Vzz holds 1.95 electrons, and the two across it 1.73 each on average; Br2's p orbital along the axis of Vzz holds 1.95 electrons, and the two across it 1.73 each on average; Br4's p orbital along the axis of Vzz holds 1.89 electrons, and the two across it 1.84 each on average. These counts move charge from anions to cations, so they compare only between sites with like neighbours, and to about 0.03 electron. In our tests such counts followed large changes of a gradient, but not always those of about 10%.", "Where the asymmetry is near 1, Vzz's sign and axis say little.", "The remaining notes are on the crystal's structure and ground state.", "The crystal's relaxation moved far from the starting structure.", "The crystal's relaxation began in space group P1 with 11 atoms in the primitive cell, and ended within 0.03 Å of the higher symmetry of space group Cm."]}, "run_times": {"this_property": ["r²SCAN+rVV10 single point with electric field gradients (11 atoms, 150 k-points): 26 s on 16 vCPUs (Intel Xeon).", "r²SCAN+rVV10 single point (11 atoms, 150 k-points): 39 s on 16 vCPUs (Intel Xeon).", "Together these used 17 vCPU-minutes."]}}